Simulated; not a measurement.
{"formula": "KNaSO4", "space_group": "P3m1", "property": "effective masses", "method": {"name": "r²SCAN without spin–orbit coupling or phonons, as the bare bands' conductivity masses, averaged over each edge's carriers at 300 K", "program": "The DFT code and BoltzTraP2 26.3.1", "known_error": "We have no test on bands as narrow as its holes', whose masses depend strongly on the functional, and whose real carriers often hop as small polarons, while in our tests the electrons' masses of 12 semiconductors were 8% off HSE06's."}, "notes": ["A carrier's mass is the harmonic mean over directions.", "The distance to the next band is the least at one k-point, among the states within 0.1 eV of the edge.", "The remaining notes are on the crystal's structure and ground state.", "The gap in r²SCAN is typically 20 to 30% too narrow, by our tests."], "values": {"electron_mass_mₑ": 0.56, "electron_masses_by_direction_mₑ": {"in the ab plane": 0.58, "along c": 0.53}, "electron_density_of_states_mass_mₑ": 0.56, "effective_density_of_conduction_states_at_300_K_per_cm3": 1e+19, "conduction_bottom_at": "Γ", "distance_to_the_next_conduction_band_eV": 2.68, "hole_mass_mₑ": 7.0, "hole_masses_by_direction_mₑ": {"in the ab plane": 7.1, "along c": 6.7}, "hole_density_of_states_mass_mₑ": 21, "effective_density_of_valence_states_at_300_K_per_cm3": 2.4e+21, "valence_top_at": "A", "distance_to_the_next_valence_band_eV": 0.0}, "structure": {"cell": {"a": 5.581, "c": 7.16}, "sites": [["K", "1a", 0, 0, 0], ["K", "1b", "1/3", "2/3", 0.3328], ["Na", "1a", 0, 0, 0.4988], ["Na", "1c", "2/3", "1/3", 0.7011], ["S", "1b", "1/3", "2/3", 0.7718], ["S", "1c", "2/3", "1/3", 0.2258], ["O", "1b", "1/3", "2/3", 0.9756], ["O", "1c", "2/3", "1/3", 0.0205], ["O", "3d", 0.1891, 0.8109, 0.6981], ["O", "3d", 0.8107, 0.1893, 0.2984]], "relaxed_in": "r²SCAN", "starting_structure": "a calculated one from the Materials Project"}, "ground_state": {"method": "r²SCAN", "program": "dft", "energy_above_hull_meV_per_atom": 14, "magnetic_order": "none"}, "notes_on_the_results": {"notes": ["Two bands meet at the valence top."]}, "run_times": {"this_property": ["r²SCAN single point with band energies (14 atoms, 4×4×4 k-mesh, bands at 38 k-points): 21 s on 4 vCPUs (AMD EPYC).", "r²SCAN single point with band energies, 4 runs (14 atoms, 4×4×4 k-mesh): from 14 s (bands at 233 k-points) to 18 s (bands at 320 k-points) on 16 vCPUs (AMD EPYC), summing to 64 s.", "BoltzTraP2, band interpolation and Boltzmann transport (14 atoms, 7 bands, 354 irreducible k-points): 8 s on 4 vCPUs (Intel Xeon).", "Together these used 19 vCPU-minutes."]}}